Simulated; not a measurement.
{"formula": "Pt3CuB", "space_group": "R-3m", "property": "orbital make-up of the electronic states", "method": {"name": "r²SCAN, with Löwdin's projections of the states", "program": "our DFT code", "known_error": "In our tests on 61 crystals, our DFT code and VASP agreed within 0.05 eV on a centre and 1 point on a share nine times in ten, but another choice of orbitals often changes a share by 10 to 60% of itself, and typically moves a centre by 0.1 eV, or by 0.3 for an early metal's d and 0.7 for a metal's p."}, "notes": ["Our DFT code projects the states on free atoms' orbitals, made orthogonal by Löwdin's method, and our own script averages over energy, so counts and shares are approximate.", "A shell's centre is the mean energy of the middle 80% of its filled states, over all its element's atoms, and its marks are the means around their 10% and 90% points. Its count includes its share of the bonds, so a formally empty shell has one too.", "Energies are from the Fermi level, and states are counted down to −12 eV, or −17 for B 2p. A shell may have gaps between its marks, so its centre is a mean and needn't be a level. Weight in a distant band can pull a mark far out, and the centre too.", "Densities of states are of both spins, and are converged to about 5%, except beside narrow peaks and in dips. Those at the Fermi level are averaged over about 0.1 eV, so beside a steep edge they take in its tail.", "The rest of the states lies in shells that aren't named, such as most elements' outer s, or in no orbital, as between the atoms. Most metals' empty p shells aren't projected on, so their neighbours' counts and shares take in part of that weight.", "These states are calculated without spin–orbit coupling, which would split Pt 5d."], "caution": "The crystal's structure or ground state is in some doubt; see the notes after the results.", "structure": {"cell": {"a": 5.51, "c": 15.778}, "sites": [["Pt", "18h", 0.1664, 0.8336, 0.4242], ["Cu", "6c", 0, 0, 0.0991], ["B", "6c", 0, 0, 0.3331]], "relaxed_in": "r²SCAN", "starting_structure": "a calculated one from the Alexandria database"}, "values": {"filled_shells": {"Pt 5d": {"electrons_per_atom": 8.9, "centre_eV": -3.66, "lower_mark_eV": -6.4, "upper_mark_eV": -1.0}, "Cu 3d": {"electrons_per_atom": 9.8, "centre_eV": -1.94, "lower_mark_eV": -3.5, "upper_mark_eV": -1.0}, "B 2p": {"electrons_per_atom": 2.4, "centre_eV": -5.59, "lower_mark_eV": -7.8, "upper_mark_eV": -2.0}}, "states_at_the_fermi_level_per_eV_per_atom": 0.48, "mean_states_per_eV_per_atom_in_ranges_from_the_fermi_level": {"−1.5 to 0 eV": 1.08, "−0.3 to 0 eV": 0.58, "0 to 0.3 eV": 0.34, "0 to 1.5 eV": 0.27}, "shares_at_the_fermi_level_percent": {"Pt 5d": 60, "Cu 3d": 13, "B 2p": 7, "the rest": 20}, "states_at_the_fermi_level_per_eV_per_atom_of_its_element": {"Pt 5d": 0.48, "Cu 3d": 0.31, "B 2p": 0.17}}, "ground_state": {"method": "r²SCAN", "program": "our DFT code", "energy_above_hull_meV_per_atom": 14, "magnetic_order": "none"}, "notes_on_the_results": {"notes": ["Within 1.5 eV of the Fermi level the density of states, per eV and atom and averaged over about 0.1 eV, is highest (1.82) at −1.25 eV. Within 1.5 eV of the Fermi level it is lowest (0.17) at +0.55 eV.", "The remaining notes are on the crystal's structure and ground state.", "Another structure of this formula, one from OQMD in space group C2/m, lies 12 meV per atom below the crystal."]}, "run_times": {"this_property": ["Our DFT code, r²SCAN single point with density of states (10 atoms, 8×8×8 k-mesh, 15×15×15 k-mesh for the density of states): 20 s on 16 vCPUs (AMD EPYC)."]}}